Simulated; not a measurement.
{"formula": "BaPt2InSn", "space_group": "P2_1/m", "property": "Bader charges", "method": {"name": "r²SCAN, with Bader's analysis of the density", "program": "our DFT code", "known_error": "In our tests on over 100 crystals, our DFT code's and VASP's mean charges of an element differed by 0.01 e in the median, and by about 0.3 e at most, in perchlorates, where our DFT code's match a calculation with all the electrons."}, "notes": ["Sites are numbered by element in the order of the structure's list, and are given only where an element's atoms differ by 0.05 e or more.", "A Bader charge is not an oxidation state: in a salt it's usually smaller, and in an alloy it also counts how the atoms share the space.", "Our own script averages the atoms' charges, and gives any maximum of the density on a bond between two like atoms of a non-metal or metalloid to those atoms.", "Electrons between the atoms, as in an electride, count as an atom's unless the density has a maximum there.", "The values leave out spin–orbit coupling."], "values": {"mean_charges_e": {"Ba": 1.32, "Pt": -1.19, "In": 0.47, "Sn": 0.59}, "charges_of_unlike_sites_e": {"Pt1": -1.34, "Pt2": -1.04}, "mean_basin_volumes_Å3": {"Ba": 25.5, "Pt": 27.2, "In": 21.1, "Sn": 20.9}}, "structure": {"cell": {"a": 4.891, "b": 4.713, "c": 10.594, "beta": 92.58}, "sites": [["Ba", "2e", 0.2351, 0.25, 0.2447], ["Pt", "2e", 0.2695, 0.25, 0.633], ["Pt", "2e", 0.8202, 0.25, 0.0034], ["In", "2e", 0.756, 0.25, 0.502], ["Sn", "2e", 0.3058, 0.25, 0.8889]], "relaxed_in": "r²SCAN", "starting_structure": "a calculated one from the Open Quantum Materials Database"}, "ground_state": {"method": "r²SCAN", "program": "our DFT code", "energy_above_hull_meV_per_atom": 0, "magnetic_order": "none"}, "run_times": {"this_property": ["Our DFT code, r²SCAN single point with Bader charges (10 atoms, 360 k-points): 19 s on 16 vCPUs (AMD EPYC)."]}}